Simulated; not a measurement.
{"molecule": "CuEt", "what": "How ethylcopper ionises, takes up an electron and breaks into ions, in the gas", "formula": "C2H5Cu", "ligands": {"Et": "ethyl"}, "about": "Each species is calculated as one molecule in vacuum, in its lowest form found. Molecules are chosen to fill series, and some have never been made.", "series": ["The ions of MEt, in the gas", "The ions of CuX, in the gas", "Ions by the loss of Et from MEt, in the gas", "Ions by the loss of X from CuX, in the gas"], "method": {"program": "PySCF 2.15.1, with density fitting. Our own code converges most of its orbitals, by direct minimisation, moves the atoms, and does some of its sums in a faster order.", "structures": "Relaxed in ωB97X-D3(BJ) and def2-TZVP (def2-SVP on C and H past 12 atoms), with core potentials beyond Kr, and with diffuse s and p functions for an anion. Differences of its forces gave the harmonic vibrations. Hirshfeld's charges and spins rest on spherical, spin-restricted Hartree–Fock atoms in their ground configurations, with fractional fillings.", "search": "A neutral's shapes, conformers and spins were searched with the learned potential OrbMol-v2, and then with DFT. Each ion was relaxed in its likely spins, first in def2-SVP, from the neutral's structure, from forms that the potential proposed and, with up to 8 atoms, from stretched and bent ones. It's the lowest form that any start reached, even if its bonds changed. Other isomers weren't searched for, and may lie lower.", "energies": "Differences of single points on those structures, with all electrons and scalar relativity (X2C), in x2c-TZVPPall with diffuse s, p and d functions (on H, x2c-TZVPall with a diffuse s). Each electronic state is the lowest found in ωB97X-D3(BJ), and the other methods start from it. Open shells are unrestricted, and so is a singlet where that was found to lower it. The main method is ωB97M-V, whose VV10 term is added after convergence, and B2GP-PLYP is a double hybrid. Each species has the spin that is lowest in ωB97M-V, unless all three other functionals put another lower. PBE0, and r²SCAN more so, tend to spread a hole or an extra electron too widely, which makes such ions too stable. An anion counts only if it holds its electron, in ωB97M-V and at its own structure, since the energy of one that doesn't depends on the basis.", "CCSD(T)": "On BHandHLYP's determinant of the same state, in x2c-QZVPPall with diffuse s to f functions (on H, x2c-TZVPPall with diffuse s and p). The empty orbitals are cut to the natural ones with fillings over about 10⁻⁴, and MP2 adds the rest. The valence is correlated, with the outer core of groups 1 to 12 and the filled d shell of groups 13 and 14. It isn't extrapolated to a complete basis.", "shared_terms": "Every method's value includes the same spin–orbit shift, from two-component X2C with Boettger's screening, in a split-valence basis, with 30% exact and 70% non-collinear Slater exchange, whose spin part is scaled where a transition metal's spin would otherwise change. In tests that scaling itself lowered a state by up to 0.14 eV (2% of an ionisation energy), and which states had it isn't recorded. The shift can also miss much of a degenerate level's lowering, which matters most in small radicals of heavy metals. Adiabatic values and thresholds are for 0 K, with the same unscaled zero-point energies. Vertical ones have none. An affinity is positive where the anion lies below the neutral.", "neutrals_whose_search_was_refined_in_PBE0-D3(BJ)_in_dft": ["CuEt", "C2H5"]}, "checks_against_measurements": ["On 24 measured vertical ionisation energies of transition metals' compounds (d⁰ and d¹⁰ halides and oxides, metallocenes and two carbonyls), ωB97M-V is off by a mean of 0.22 eV (2.3%), which passes the limit of 5% that was set beforehand, as do its trends. It had no case like this one, so this counts as unchecked.", "On 23 measured adiabatic ionisation energies of transition metals' compounds (small oxides, carbonyls, Cp compounds and three monofluorides), ωB97M-V is off by a mean of 0.22 eV (2.9%), which passes the limit of 5% that was set beforehand, as do its trends. It had no case like this one, so this counts as unchecked.", "On 36 measured adiabatic electron affinities of transition metals' compounds (mostly oxides and carbonyls, with only two halides), ωB97M-V is off by a mean of 0.20 eV (9.8%), which passes the limit of 12% that was set beforehand, as do its trends. It had no case like this one, so this counts as unchecked.", "On 14 measured vertical detachment energies (two thirds of them of metal halides' closed-shell anions), ωB97M-V is off by a mean of 0.13 eV (2.7%), but that is too few to judge. It gave no value for 1 more. Its mean signed error is -2.0%, and its largest is 0.22 eV. Its differences between related molecules are 17% off, and 5 of the 5 that are clearly not zero have the right sign. The other methods' mean errors are PBE0-D3(BJ) 11.1% on 14, r²SCAN-D4 15.0% on 14, B2GP-PLYP-D3(BJ) 5.4% on 14, CCSD(T) 1.2% on 14.", "On 16 measured thresholds of dissociative ionisation (of halomethanes, three hydrides and three carbonyls), ωB97M-V is off by a mean of 0.25 eV (2.1%), which passes the limit of 3% that was set beforehand, as do its trends. It had no case like this one, so this counts as unchecked.", "Vertical affinities and the other thresholds have no check of their own."], "check_of_the_search": "120 of these molecules, of up to 25 atoms, were drawn at random and calculated again from other starts, with twice the search. Of 63 main-group ones, 59 kept their ionisation energies and adiabatic affinity within 0.05 eV (about 0.5% of an ionisation energy), and in 1 a value changed by over 0.2 eV or only one search found the ion. Of 57 with a transition metal, 54 kept their ionisation energies and adiabatic affinity within 0.05 eV (about 0.5% of an ionisation energy), and in none a value changed by over 0.2 eV or only one search found the ion.", "check_in_a_second_code": "Psi4 1.11 repeated ωB97M-V's single points for 56 small molecules drawn at random, from its own first guess and with no search for the electronic state. Of 99 adiabatic ionisation energies and affinities, 88 agree within 0.02 eV (about 0.2% of an ionisation energy, or 1% of an affinity), and 9 differ by over 0.1 eV. In 8 of those Psi4's total energies are the higher, as they would be if it stopped in a higher state. The median difference is 0.3 meV. ", "ionisation": {"vertical_ionisation_energy": {"eV": {"ωB97M-V": 8.28, "PBE0-D3(BJ)": 8.23, "r²SCAN-D4": 8.27, "B2GP-PLYP-D3(BJ)": 8.42, "CCSD(T)": 8.4}, "agreement": "They agree on its sign, and span 0.19 eV (2% of ωB97M-V's).", "of_which_eV": {"spin–orbit": 0.0}}, "adiabatic_ionisation_energy": {"eV": {"ωB97M-V": 8.02, "PBE0-D3(BJ)": 7.98, "r²SCAN-D4": 8.05, "B2GP-PLYP-D3(BJ)": 8.16, "CCSD(T)": 8.14}, "agreement": "They agree on its sign, and span 0.18 eV (2% of ωB97M-V's).", "of_which_eV": {"zero-point": -0.06, "spin–orbit": 0.0}}, "the_ion's_relaxation_from_the_neutral's_structure_in_ωB97M-V_eV": -0.2, "the_orbital_that_is_emptied_in_ωB97M-V": {"percent_on": {"C 2p": 42, "Cu 4s": 30, "Cu 3d": 18, "H 1s": 6}, "rms_radius_Å": 1.7, "without_that_electron_it_is_a": "doublet"}}, "attachment": {"vertical_electron_affinity": {"eV": {"ωB97M-V": 0.25, "PBE0-D3(BJ)": 0.36, "r²SCAN-D4": 0.45, "B2GP-PLYP-D3(BJ)": 0.27, "CCSD(T)": 0.33}, "agreement": "They agree on its sign, and span 0.20 eV (80% of ωB97M-V's).", "of_which_eV": {"spin–orbit": 0.0}}, "adiabatic_electron_affinity": {"eV": {"ωB97M-V": 0.31, "PBE0-D3(BJ)": 0.41, "r²SCAN-D4": 0.49, "B2GP-PLYP-D3(BJ)": 0.31, "CCSD(T)": 0.37}, "agreement": "They agree on its sign, and span 0.18 eV (58% of ωB97M-V's).", "of_which_eV": {"zero-point": 0.04, "spin–orbit": 0.0}}, "anion's_vertical_detachment_energy": {"eV": {"ωB97M-V": 0.33, "PBE0-D3(BJ)": 0.43, "r²SCAN-D4": 0.54, "B2GP-PLYP-D3(BJ)": 0.35, "CCSD(T)": 0.4}, "agreement": "They agree on its sign, and span 0.21 eV (64% of ωB97M-V's).", "of_which_eV": {"spin–orbit": 0.0}}, "the_ion's_relaxation_from_the_neutral's_structure_in_ωB97M-V_eV": -0.02, "the_extra_electron's_orbital_in_the_relaxed_anion_in_ωB97M-V": {"percent_on": {"Cu 4s": 57, "C 2p": 13, "Cu 3d": 4, "C 2s": 4, "beyond the free atoms' filled and partly filled shells": 21}, "rms_radius_Å": 2.9, "without_that_electron_it_is_a": "singlet"}}, "breaking": {"a_threshold_is": "The least energy that an electron has to bring, for two parts at rest in their lowest forms. An ion can appear later than that, since no barrier or rate of breaking is calculated, and attachment happens only at the molecule's resonances, which aren't calculated either. A negative threshold means that the step gives out energy. To break a bond into neutrals or an ion pair, an electron usually has to excite the molecule first, which can take several eV more than the energy given. Only the breaks that are listed were calculated, and another, such as one within a ligand or the loss of H2 or HX, may need less.", "breaks": [{"parts": [{"species": "Cu", "name": "copper atom", "spins": {"Cu": "doublet", "Cu⁺": "singlet", "Cu⁻": "singlet"}, "in_ωB97M-V_eV": {"adiabatic ionisation energy": 7.7, "adiabatic electron affinity": 1.09}}, {"species": "C2H5", "name": "ethyl radical", "spins": {"C2H5": "doublet", "C2H5⁺": "singlet", "C2H5⁻": "singlet"}, "in_ωB97M-V_eV": {"adiabatic ionisation energy": 7.99, "adiabatic electron affinity": -0.24}}], "thresholds": [{"bond dissociation energy at 0 K": "CuEt → Cu + C2H5", "eV": {"ωB97M-V": 2.19, "PBE0-D3(BJ)": 2.05, "r²SCAN-D4": 2.21, "B2GP-PLYP-D3(BJ)": 2.19, "CCSD(T)": 2.32}, "agreement": "They agree on its sign, and span 0.27 eV (12% of ωB97M-V's).", "of_which_eV": {"zero-point": -0.13, "spin–orbit": 0.0}}, {"dissociative ionisation": "e⁻ + CuEt → Cu⁺ + C2H5 + 2 e⁻", "eV": {"ωB97M-V": 9.89, "PBE0-D3(BJ)": 10.04, "r²SCAN-D4": 10.48, "B2GP-PLYP-D3(BJ)": 10.02, "CCSD(T)": 10.06}, "agreement": "They agree on its sign, and span 0.59 eV (6% of ωB97M-V's).", "of_which_eV": {"zero-point": -0.13, "spin–orbit": 0.0}, "dissociation_energy_of_CuEt⁺_into_these_in_ωB97M-V_eV": 1.87}, {"dissociative ionisation": "e⁻ + CuEt → Cu + C2H5⁺ + 2 e⁻", "eV": {"ωB97M-V": 10.19, "PBE0-D3(BJ)": 10.22, "r²SCAN-D4": 10.5, "B2GP-PLYP-D3(BJ)": 10.28, "CCSD(T)": 10.41}, "agreement": "They agree on its sign, and span 0.31 eV (3% of ωB97M-V's).", "of_which_eV": {"zero-point": -0.09, "spin–orbit": 0.0}, "dissociation_energy_of_CuEt⁺_into_these_in_ωB97M-V_eV": 2.17}, {"dissociative attachment": "e⁻ + CuEt → Cu⁻ + C2H5", "eV": {"ωB97M-V": 1.1, "PBE0-D3(BJ)": 0.96, "r²SCAN-D4": 0.97, "B2GP-PLYP-D3(BJ)": 1.13, "CCSD(T)": 1.09}, "agreement": "They agree on its sign, and span 0.17 eV (15% of ωB97M-V's).", "of_which_eV": {"zero-point": -0.13, "spin–orbit": 0.0}, "dissociation_energy_of_CuEt⁻_into_these_in_ωB97M-V_eV": 1.41}, {"dissociative attachment": "e⁻ + CuEt → Cu + C2H5⁻", "eV": {"ωB97M-V": 2.44, "PBE0-D3(BJ)": 2.44, "r²SCAN-D4": 2.65, "B2GP-PLYP-D3(BJ)": 2.53, "CCSD(T)": 2.54}, "agreement": "They agree on its sign, and span 0.21 eV (9% of ωB97M-V's).", "of_which_eV": {"zero-point": -0.17, "spin–orbit": 0.0}, "dissociation_energy_of_CuEt⁻_into_these_in_ωB97M-V_eV": 2.74}, {"ion pair": "e⁻ + CuEt → Cu⁻ + C2H5⁺ + e⁻", "eV": {"ωB97M-V": 9.1, "PBE0-D3(BJ)": 9.13, "r²SCAN-D4": 9.25, "B2GP-PLYP-D3(BJ)": 9.21, "CCSD(T)": 9.17}, "agreement": "They agree on its sign, and span 0.15 eV (2% of ωB97M-V's).", "of_which_eV": {"zero-point": -0.09, "spin–orbit": 0.0}}]}], "notes": ["In ωB97M-V the lowest dissociative ionisation here is e⁻ + CuEt → Cu⁺ + C2H5 + 2 e⁻, at 9.89 eV. It's the lowest in the other methods too.", "In ωB97M-V the lowest dissociative attachment here is e⁻ + CuEt → Cu⁻ + C2H5, at 1.10 eV. It's the lowest in the other methods too."]}, "structures": [{"species": "CuEt", "spin": "singlet", "in_ωB97X-D3(BJ)": {"parts": [{"part": "Cu", "count": 1, "Hirshfeld_charge_e": 0.27}, {"part": "Et", "count": 1, "distances_Å": {"Cu–C": 1.916}, "Hirshfeld_charge_e": -0.27}], "zero_point_energy_eV": 1.75, "harmonic_wavenumbers_cm⁻¹": "216 231 514 609 926 958 1037 1185 1257 1415 1466 1505 1506 3028 3057 3094 3098 3126", "atoms_Å": "Cu 0.000 0.000 0.000; C -2.616 1.259 -0.179; C -1.914 -0.093 -0.036; H -2.374 1.931 0.649; H -2.333 1.768 -1.104; H -3.707 1.141 -0.194; H -2.176 -0.758 -0.866; H -2.217 -0.595 0.888"}}, {"species": "CuEt⁺", "spin": "doublet", "⟨S²⟩_in_ωB97M-V": 0.76, "starts_relaxed": {"by the learned potential": 14, "by DFT": 3}, "in_ωB97X-D3(BJ)": {"parts": [{"part": "Cu", "count": 1, "Hirshfeld_charge_e": 0.74, "Hirshfeld_spin": 0.34}, {"part": "Et", "count": 1, "distances_Å": {"Cu–C": 2.02}, "Hirshfeld_charge_e": 0.26, "Hirshfeld_spin": 0.66}], "zero_point_energy_eV": 1.694, "harmonic_wavenumbers_cm⁻¹": "110 170 357 488 803 813 1049 1078 1216 1370 1440 1459 1491 2973 3088 3096 3150 3181", "atoms_Å": "Cu 0.000 0.000 0.000; C -2.541 1.092 -0.229; C -1.998 -0.285 -0.083; H -2.336 1.733 0.631; H -2.241 1.581 -1.159; H -3.641 0.998 -0.279; H -2.029 -0.945 -0.953; H -2.128 -0.790 0.877"}}, {"species": "CuEt⁻", "spin": "doublet", "⟨S²⟩_in_ωB97M-V": 0.76, "starts_relaxed": {"by the learned potential": 10, "by DFT": 3}, "in_ωB97X-D3(BJ)": {"parts": [{"part": "Cu", "count": 1, "Hirshfeld_charge_e": -0.47, "Hirshfeld_spin": 0.86}, {"part": "Et", "count": 1, "distances_Å": {"Cu–C": 1.979}, "Hirshfeld_charge_e": -0.53, "Hirshfeld_spin": 0.13}], "zero_point_energy_eV": 1.708, "harmonic_wavenumbers_cm⁻¹": "186 213 445 534 898 921 1013 1152 1253 1393 1458 1497 1504 2951 2988 3019 3043 3078", "atoms_Å": "Cu 0.000 0.000 0.000; C -0.872 2.774 0.643; C -0.252 1.511 1.253; H -1.861 2.567 0.217; H -0.259 3.162 -0.179; H -1.001 3.600 1.364; H 0.728 1.756 1.691; H -0.877 1.159 2.088"}}], "run_times": ["ωB97X-D3(BJ) relaxations of a neutral species, with its vibrations, and its single points in four functionals and with spin–orbit coupling, and its ions at that structure, its Hartree–Fock orbitals and its dipole in small fields, in PySCF, 3 runs (1 to 8 atoms): 34 to 327 s each on 4 vCPUs (AMD EPYC).", "CCSD(T) in a quadruple-zeta basis, in PySCF, 6 runs (8 atoms): 106 to 567 s each on 8 vCPUs (AMD EPYC, Intel Xeon).", "search over the ions' shapes, conformers and spins, with the learned potential OrbMol-v2, 2 runs (7 to 8 atoms): 19 to 40 s each on 4 vCPUs (AMD EPYC).", "ωB97X-D3(BJ) relaxations of a cation, with its vibrations, and its single points in four functionals and with spin–orbit coupling, in PySCF, 3 runs (1 to 8 atoms): 14 to 268 s each on 4 vCPUs (AMD EPYC).", "ωB97X-D3(BJ) relaxations of an anion, with its vibrations, and its single points in four functionals and with spin–orbit coupling, in PySCF, 3 runs (1 to 8 atoms): 33 to 309 s each on 4 vCPUs (AMD EPYC, Intel Xeon).", "CCSD(T) in a quadruple-zeta basis, in PySCF, 6 runs (1 to 7 atoms): 12 to 39 s each on 4 vCPUs (AMD EPYC)."]}